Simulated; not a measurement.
{"formula": "HgGa4Sb4Te", "space_group": "R3m", "property": "point defect", "of": {"defect": "O on Sb's site", "site": ["Sb", "3a", 0, 0, 0.0502]}, "method": {"name": "HSE06 supercell at one k-point, with the atoms held where r²SCAN+rVV10 left them after a search in PBEsol, and corrected for its size", "program": "VASP 6.6.1, with our DFT code for the band gap and the permittivities, our DFT code for the step to the valence-band top, and pydefect 0.10.1 for the correction", "known_error": "Twenty donors' levels were 0.13 eV from measured ones on average, but the eight deeper than 0.1 eV were 0.3 off and the worst 1.2. Any check of this hybrid's levels against measurement, here or in the notes, used r²SCAN's step from the supercell's highest filled level to the valence-band top. None was repeated with the hybrid's own step, which is used here. That step is calculated in our DFT code, and is taken to be the same in VASP."}, "notes": ["Only the nearest neighbours are listed, so longer bonds may be left out.", "The remaining notes are on the crystal's structure and ground state.", "Without spin–orbit coupling, a narrow gap in r²SCAN+rVV10 of a compound of Sb, Te, Hg or Tl can be too wide as well as too narrow.", "With spin–orbit coupling a gap in r²SCAN+rVV10 is usually too narrow, so it needn't be nearer the real one than the gap without."], "caution": "Some of these results are doubtful; see the notes after them.", "values": {"host_band_gap_eV": 0.57, "stable_charges": [1, -1], "transition_levels": [{"charges": "+1/-1", "above_valence_band_eV": 0.24, "below_conduction_band_eV": 0.33}]}, "structure": {"cell": {"a": 4.352, "c": 54.059}, "sites": [["Hg", "3a", 0, 0, 0], ["Ga", "3a", 0, 0, 0.196], ["Ga", "3a", 0, 0, 0.3993], ["Ga", "3a", 0, 0, 0.594], ["Ga", "3a", 0, 0, 0.7976], ["Sb", "3a", 0, 0, 0.0502], ["Sb", "3a", 0, 0, 0.245], ["Sb", "3a", 0, 0, 0.4483], ["Sb", "3a", 0, 0, 0.8466], ["Te", "3a", 0, 0, 0.6425]], "relaxed_in": "r²SCAN+rVV10", "starting_structure": "a calculated one, made by putting other elements into a structure from the Materials Project or the Crystallography Open Database and relaxing it with the learned potential PET-OMat"}, "ground_state": {"method": "r²SCAN+rVV10", "program": "our DFT code", "energy_above_hull_meV_per_atom": 15, "magnetic_order": "none"}, "notes_on_the_results": {"notes": ["Charges from +1 to −1 were calculated, in a supercell of 70 atoms whose images lie 11.5 Å apart. There, at one mean-value k-point, away from Γ, VASP relaxed 14 defect structures with PBEsol, and then, with r²SCAN+rVV10, the best at each charge that the defect held. A relaxation stops, often at its first step in the second functional, once it is predicted to gain under 4 meV more in the first or 8 meV in the second, and that gain is counted. One that runs out of steps may have up to 50 meV left. The size correction (after Kumagai and Oba) uses a static permittivity of 15.3 to 15.4 by axis, from our DFT code's perturbation theory with r²SCAN. That functional gives this crystal a direct gap of only 0.22 eV, so the permittivity is a rough one, from a coarse k-mesh that avoids the points of high symmetry. Of three sites it is on the one that is lowest at a charge of +1, by 0.54 and 0.58 eV in PBEsol. Its other charges were started only there, and on another site its levels may differ. Of the four sites that Sb has, only three were calculated.", "VASP then ran HSE06 on three of the defect's structures and on the perfect cell, with the atoms held. Those are the states that were stable in r²SCAN or might become so, and the hybrid hasn't tested any other charge. The valence-band top is the perfect cell's highest level, moved by HSE06's own step from its k-point to the true top, and the gap of 0.6 eV is HSE06's by our DFT code. Spin–orbit coupling is left out, and may narrow that gap by up to a few tenths of an eV. The step from the perfect cell's highest filled level to the valence-band top is 0.25 eV, by two HSE06 runs in our DFT code on r²SCAN+rVV10's structures: the perfect supercell at its one k-point, and the crystal's own cell on a k-mesh. Having only one k-point shifts that level, usually downwards through the exact exchange, and counting the step from it cancels that error.", "As the Fermi level rises through the gap, the defect's charge goes from +1 to −1. (+1/−1) lies 0.24 eV above the valence-band top and 0.33 eV below the conduction-band bottom. It takes more than one electron at once (negative U), and there the charge 0 lies 0.22 eV higher by a hydrogen-like estimate.", "Counting from the valence-band top, the study from r²SCAN+rVV10's energies, in the same gap, has (+1/−1) at 0.06 eV.", "At a charge of +1, it has 3 Ga at 2.00 to 2.04 Å, where Sb had 3 Ga at 2.65 Å and 1 Hg at 2.71 Å (of which 1 Hg is now 4.41 Å away), and lies 0.6 Å off the site, and one Hg atom has moved 1.1 Å away from the defect's site. At a charge of −1, it has 2 Ga at 1.87 Å and 1 Hg at 2.60 Å, where Sb had 3 Ga at 2.65 Å and 1 Hg at 2.71 Å (of which 1 Ga is now 3.59 Å away), and lies 0.9 Å off the site, and one Hg atom has moved 1.8 Å off its site."]}, "run_times": {"this_property": ["Our DFT code, r²SCAN single point, 2 runs (10 atoms): 8 s (49 k-points) and 14 s (169 k-points) on 4 vCPUs (AMD EPYC).", "Our DFT code, r²SCAN single point with band energies, 3 runs (10 atoms, 100 k-points): from 12 s (bands at 3 k-points) to 18 s (bands at 55 k-points) on 4 vCPUs (AMD EPYC), summing to 47 s.", "Our DFT code, HSE06 single point with band energies, 2 runs (10 atoms, 64 k-points, bands at 3 k-points): 2.3 to 2.4 min each on 16 vCPUs (AMD EPYC).", "Our DFT code, r²SCAN single point with band energies (10 atoms, 100 k-points, bands at 4 k-points): 12 s on 4 vCPUs (Intel Xeon 6975P-C).", "Our DFT code, r²SCAN DFPT permittivity and Born charges with their ground state (10 atoms, 25 k-points): 5.8 min on 4 vCPUs (AMD EPYC 9R45).", "Our DFT code, r²SCAN DFPT Γ-point phonons with their ground state (10 atoms, 25 k-points): 52 min on 4 vCPUs (Intel Xeon 6975P-C).", "pydefect, finite-size charge corrections, 15 runs: 2 to 3 s each on 4 vCPUs, summing to 31 s.", "Our DFT code, HSE06 single point of the perfect supercell for the step to the valence-band top (70 atoms, 1 k-point): 55 s on 16 vCPUs (Intel Xeon).", "Our DFT code, HSE06 single point with band edges for the step to the valence-band top (10 atoms, 98 k-points): 71 s on 16 vCPUs (Intel Xeon).", "Its runs, timed or not, include those on the perfect crystal, and the semilocal search for the defect's structures."]}}